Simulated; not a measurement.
{"property": "adsorption energy", "adsorbate": "BF3", "adsorbate_name": "boron trifluoride", "adsorbate_formula": "BF3", "surface": "Mo(110), with half a layer of O in threefold hollows (2×1)", "series": ["Adsorption of the compounds MF3 on Mo(110), with half a layer of O in threefold hollows (2×1), changing the central atom M", "Adsorption of BF3 on metals with adsorbed O, changing the metal, with its usual cover of O", "Adsorption of BF3 on the metals, nitrides and oxides that meet in selective deposition, changing the surface"], "definition": "The energy of the slab with one adsorbate, less those of the relaxed clean slab and the free adsorbate, so that a negative one means binding. It has no zero-point, thermal or spin–orbit term.", "method": "Plane-wave PAW DFT, with a dipole correction and Gaussian smearing of 0.2 eV, extrapolated to none. r²SCAN+rVV10 relaxed the slabs at a cutoff of 570 eV with a Γ-centred 3×3 mesh. rev-vdW-DF2 and vdW-DF2 each relaxed the lowest structure and its references again, with no search of its own (so a looser form may be lower in it) and with the slab scaled to its own lattice, at 510 eV (570 for vdW-DF2). The free adsorbate is in a box, at Γ with 0.01 eV of smearing. The DFT code's cutoffs are the middle of a smooth edge, and its single points have its search for lower electronic states. The slab's runs have no spin.", "slab": "The slab was cut from the bulk crystal, with 4 atomic layers. The lowest 2 are held at the bulk's places. Its cell has 64 Mo and 8 O, and one adsorbate on one side, which is 0.89 per nm².", "search": "The learned potential PET-MAD with D3 and another learned potential proposed poses from 208 starts and 48 further moves. DFT took a few steps in 10 trials, and went on to relax 5. The search was for the whole molecule, and didn't look for its reactions, whose products may lie much lower. Starts were put in contact, so a barrier may lie between the gas and a structure here.", "known_errors": "This sort of face wasn't checked against measurements. On others r²SCAN+rVV10 mostly bound small adsorbates too strongly, with mean errors of 23% for atoms, radicals and CO on bare metals, 31% for other molecules there and 41% on bare conducting compounds. Against the RPA on its own structures, on Cu, Ru, Mo and TiN, r²SCAN+rVV10 bound molecules more strongly by 0.42 eV on average (44%, in 38 cases), and atoms and radicals by 0.45 eV (12%, in 17). rev-vdW-DF2 did so by 21% and 13%. In 70 random cases, two searches that were at least as thorough as this one differed by over 0.05 eV in five (by up to 1.2 eV, or about 50%), and in a sixth only one of them found a minimum with the molecule whole. So a lower structure is missed in a few per cent or more. In 25 cases, 1.3 to 2 times the area moved the energy by 0.02 eV on average (1%), and 0.19 at most. On ten metallic faces two more held layers moved CO's and O's energies by 0.06 eV on average (2%), and by 0.13 at most.", "notes": ["The pattern of O is borrowed from W(110)."], "adsorption_energy_eV": {"r²SCAN+rVV10": -0.89, "rev-vdW-DF2": -0.63, "vdW-DF2": -0.49}, "agreement": "The 3 functionals agree on the sign. They span 0.40 eV, or 45% of r²SCAN+rVV10's value.", "log10_of_the_desorption_rate_per_s": {"about": "Only an estimate, which takes the binding energy for the barrier. Its prefactor of 1e16 per second is assumed, and could be off by two or three powers of ten. Each 0.1 eV of error in the energy is about another, and r²SCAN+rVV10 mostly binds too strongly, so the true rate is probably higher, and may lie outside the range. A reaction may come first.", "150 °C": {"r²SCAN+rVV10": 5, "range_over_the_functionals": [5, 10]}, "300 °C": {"r²SCAN+rVV10": 8, "range_over_the_functionals": [8, 12]}}, "in_r²SCAN+rVV10": {"geometry": {"about": "A bond here is a distance within 0.4 Å of the sum of two covalent radii, or 0.3 Å with H.", "binding": "Its B is bonded to 1 O of the surface; 1 of its F is bonded to 1 Mo of the surface.", "bonds_to_the_surface": {"adsorbate B (which had bonds to 3 F) to surface O (which had bonds to 3 Mo)": {"ang": [1.53], "bond_index_ICOBI": [0.68]}, "adsorbate F (which had bonds to 1 B) to surface Mo (which had 1 O among its neighbours)": {"ang": [2.22], "bond_index_ICOBI": [0.21]}}, "height_of_its_lowest_F_over_the_outermost_O_ang": 1.08, "its_most_changed_bonds_free_and_adsorbed_ang": {"B–F": [[1.311, 1.494], [1.311, 1.347], [1.311, 1.34]]}, "angles_free_and_adsorbed_deg": {"at its bonded B": [[120.0, 120.0, 120.0], [108.1, 110.9, 117.0]]}, "largest_move_in_the_slab_but_for_H_ang": {"O": 0.17}, "shortest_distance_to_its_periodic_images_ang": 8.88}, "parts_of_the_energy_eV": {"straining_the_slab": 0.25, "straining_the_adsorbate": 1.64, "joining_the_two_in_those_shapes": -2.78}, "rVV10's_term_within_the_whole_eV": -0.26, "bader_charges_e": {"net_on_the_adsorbate's_atoms": -0.01, "at_its_closest_bonds_before_and_after": {"adsorbate B (which had bonds to 3 F)": [2.51, 2.5], "surface O (which had bonds to 3 Mo)": [-1.09, -1.33], "adsorbate F (which had bonds to 1 B)": [-0.84, -0.82], "surface Mo (which had 1 O among its neighbours)": [0.37, 0.43]}}, "dipole_of_the_free_adsorbate_debye": 0.0, "work_function_clean_and_covered_eV": [5.17, 5.82], "d_band_centre_of_the_clean_site_from_the_fermi_level_eV": {"Mo": -0.37}, "vibrations": {"about": "Harmonic and unscaled. The slab is fixed but for atoms bonded to the adsorbate (unless 6.5 or more times as heavy as their partner), so some modes are partly the slab's. The zero-point change is with all of it fixed. The adsorbed list has only modes with over 12% of their kinetic energy on the adsorbate. Modes against the surface are rough, and those under 100 cm⁻¹ aren't listed.", "free_per_cm": [1465, 1461, 886, 684, 477, 476], "adsorbed_per_cm": [1309, 1076, 779, 709, 600, 556, 508, 412, 378, 256, 243, 203, 171, 152], "change_of_zero_point_energy_on_adsorption_eV": 0.02}, "other_relaxed_structures": [{"binding": "Its B is bonded to 1 O of the surface; 2 of its F are each bonded to 1 Mo of the surface.", "closest_bonds": ["adsorbate B (which had bonds to 3 F) to surface O (which had bonds to 3 Mo), 1.50 Å", "adsorbate F (which had bonds to 1 B) to surface Mo (which had 1 O among its neighbours), 2.31 Å"], "energy_from_the_same_zero_eV": -0.87}, {"binding": "Its B is bonded to 1 O of the surface; 1 of its F is bonded to 2 Mo of the surface.", "closest_bonds": ["adsorbate B (which had bonds to 3 F) to surface O (which had bonds to 3 Mo), 1.50 Å", "adsorbate F (which had bonds to 1 B) to surface Mo (which had 1 O among its neighbours), 2.38 Å"], "energy_from_the_same_zero_eV": -0.78}], "structure": {"about": "In Å, from the slab's nearest atom, with z along the outward normal.", "cell_ang": [[10.891, 0.0, 0.0], [-3.63, 10.268, 0.0], [0.0, 0.0, 25.0]], "adsorbate": ["B -0.57 -0.33 1.39", "F 0.37 -0.91 2.15", "F -1.22 0.73 1.91", "F -1.59 -1.33 0.95"], "nearest_atoms_of_the_slab": ["O 0.00 0.00 0.00", "Mo -1.57 -0.96 -1.23", "O -0.99 2.53 -0.16", "O 0.80 -2.63 -0.15", "Mo -0.60 -3.50 -1.32", "Mo 1.34 -1.00 -1.24", "Mo -4.12 -1.02 -1.25", "Mo 0.44 1.59 -1.26", "O -4.64 -2.64 -0.14", "Mo -3.21 -3.59 -1.25", "Mo -2.42 1.65 -1.31"]}}, "as_the_other_functionals_relaxed_it": {"rev-vdW-DF2": {"lattice_longer_by_percent": 0.1, "bond_from_its_B_to_O_ang": 1.55}, "vdW-DF2": {"lattice_longer_by_percent": 2.7, "bond_from_its_B_to_O_ang": 1.56}}, "orbital_levels_from_the_vacuum_eV": {"about": "An empty level within 1.2 eV of the vacuum is left out.", "r²SCAN+rVV10": {"free_adsorbate": {"highest_filled": -10.54}}}, "runs_below": "They are those on the slab with its adsorbate, and any that ran out of memory. The references' had like inputs, and are left out with their warnings. The first steps were stopped after six on purpose, which the DFT code can call a failure.", "run_times": ["relaxations with a learned potential, and not DFT (76 atoms): 29 s on one shared H100.", "search for poses with the learned potential PET-MAD-S 1.6.0 and D3 (76 atoms): 471 s on 16 vCPUs (Intel Xeon).", "r²SCAN+rVV10 first steps from several poses in the DFT code, 3 runs (76 atoms): 629 to 4,023 s each on 8 vCPUs (AMD EPYC, Intel Xeon).", "r²SCAN+rVV10 relaxation, 3 runs (76 atoms): 291 to 1,525 s each on 8 vCPUs (Intel Xeon).", "r²SCAN+rVV10 forces at displaced structures, for vibrations, in the DFT code (76 atoms): 4,132 s on 8 vCPUs (AMD EPYC).", "run in the DFT code that needed more memory, 2 runs: 453 to 1,219 s each on 8 vCPUs (AMD EPYC, Intel Xeon).", "r²SCAN+rVV10 single point (76 atoms): 540 s on 16 vCPUs (Intel Xeon).", "r²SCAN+rVV10 single point, 2 runs (76 atoms): 288 to 625 s each on 8 vCPUs (AMD EPYC, Intel Xeon).", "rev-vdW-DF2 relaxation (76 atoms): 474 s on 8 vCPUs (Intel Xeon).", "rev-vdW-DF2 single point (76 atoms): 95 s on 8 vCPUs (AMD EPYC).", "vdW-DF2 relaxation (76 atoms): 572 s on 8 vCPUs (Intel Xeon).", "vdW-DF2 single point (76 atoms): 113 s on 8 vCPUs (AMD EPYC)."]}